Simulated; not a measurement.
{"formula": "La6Sb2AsSe3", "space_group": "C2/m", "property": "Mössbauer parameters", "of": {"nucleus": "121Sb"}, "method": {"name": "r²SCAN+rVV10", "program": "dft", "known_error": "In our tests its isomer shifts missed 16 measured ones by 0.5 mm/s on average, and its quadrupole couplings missed 83 measured ones of various elements, three of them Sb's, by 10% in the median."}, "notes": ["The parameters are for atoms at rest. Velocities are for the γ ray of 37.13 keV. The coupling is eQVzz, for the ground level's tabulated quadrupole moment Q of −543 mb (Stone, IAEA, INDC(NDS)-0833, 2021).", "The isomer shift is against InSb, from the density at the nucleus by a straight line that is fitted to the measured shifts of 16 sites. In our tests that line put InSb itself at +0.47 mm/s, and not at zero. How well it ranks similar crystals hasn't been tested.", "Spin–orbit coupling is left out, which can move the gradients at and beside Sb. In our tests it moved some heavy elements' by next to nothing, and Bi's in Bi₂Se₃ by over half."], "caution": "Some of these results are doubtful; see the notes after them.", "values": {"sites": {"Sb": {"isomer_shift_mm_per_s": 1.17, "quadrupole_coupling_mm_per_s": -0.67, "Vzz_1e21_V_per_m2": 1.52, "asymmetry": 0.1, "Vzz_axis": "at 54° to its shortest bond (to La)"}}}, "structure": {"cell": {"a": 19.239, "b": 4.427, "c": 8.832, "beta": 102.88}, "sites": [["La", "4i", 0.1631, 0, 0.0746], ["La", "4i", 0.1637, 0, 0.5899], ["La", "4i", 0.4973, 0, 0.2399], ["Sb", "4i", 0.3336, 0, 0.6663], ["As", "2a", 0, 0, 0], ["Se", "2c", 0, 0, 0.5], ["Se", "4i", 0.3318, 0, 0.1653]], "relaxed_in": "r²SCAN+rVV10", "starting_structure": "a calculated one from the Alexandria database"}, "ground_state": {"method": "r²SCAN+rVV10", "program": "dft", "energy_above_hull_meV_per_atom": 15, "magnetic_order": "none"}, "notes_on_the_results": {"notes": ["At Sb, a coarser mesh of k-points changes the quadrupole coupling by 0.07 mm/s.", "By Löwdin's projections, Sb's valence shell holds 1.50 s and 3.87 p electrons, of which the p orbital along the axis of Vzz holds 1.29 electrons, and the two across it 1.29 each on average. These counts move charge from anions to cations, so they compare only between sites with like neighbours, and to about 0.03 electron. In our tests an imbalance of under 0.2 electron followed the gradient poorly. In a few test crystals an s electron was worth about −19 mm/s of shift, and a p electron +1."]}, "run_times": {"this_property": ["r²SCAN+rVV10 single point with electric field gradients, 2 runs (12 atoms): 22 s (288 k-points) and 39 s (600 k-points) on 16 vCPUs (AMD EPYC).", "r²SCAN+rVV10 single point (12 atoms, 288 k-points): 33 s on 16 vCPUs (AMD EPYC).", "Together these used 25 vCPU-minutes."]}}